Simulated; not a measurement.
{"formula": "Zr4N", "space_group": "Cmce", "property": "orbital make-up of the electronic states", "method": {"name": "r²SCAN, with Löwdin's projections of the states", "program": "our DFT code", "known_error": "In our tests on 61 crystals, our DFT code and VASP agreed within 0.05 eV on a centre and 1 point on a share nine times in ten, but another choice of orbitals often changes a share by 10 to 60% of itself, and typically moves a centre by 0.1 eV, or by 0.3 for an early metal's d and 0.7 for a metal's p."}, "notes": ["Our DFT code projects the states on free atoms' orbitals, made orthogonal by Löwdin's method, and our own script averages over energy, so counts and shares are approximate.", "A shell's centre is the mean energy of the middle 80% of its filled states, over all its element's atoms, and its marks are the means around their 10% and 90% points. Its count includes its share of the bonds, so a formally empty shell has one too.", "What a shell has below the lowest energy that is counted, as in the 2s bands of N, O and F, is left out, so its count can be short.", "Energies are from the Fermi level, and states are counted down to −12 eV. A shell may have gaps between its marks, so its centre is a mean and needn't be a level. Weight in a distant band can pull a mark far out, and the centre too.", "Densities of states are of both spins, and are converged to about 5%, except beside narrow peaks and in dips. Those at the Fermi level are averaged over about 0.1 eV, so beside a steep edge they take in its tail.", "The rest of the states lies in shells that aren't named, such as most elements' outer s, or in no orbital, as between the atoms. Most metals' empty p shells aren't projected on, so their neighbours' counts and shares take in part of that weight."], "values": {"filled_shells": {"Zr 4d": {"electrons_per_atom": 2.9, "centre_eV": -1.47, "lower_mark_eV": -4.4, "upper_mark_eV": -0.3}, "N 2p": {"electrons_per_atom": 4.1, "centre_eV": -4.77, "lower_mark_eV": -5.5, "upper_mark_eV": -2.8}}, "states_at_the_fermi_level_per_eV_per_atom": 0.55, "mean_states_per_eV_per_atom_in_ranges_from_the_fermi_level": {"−1.5 to 0 eV": 1.08, "−0.3 to 0 eV": 0.95, "0 to 0.3 eV": 0.44, "0 to 1.5 eV": 0.81}, "shares_at_the_fermi_level_percent": {"Zr 4d": 83, "N 2p": 2, "the rest": 15}, "states_at_the_fermi_level_per_eV_per_atom_of_its_element": {"Zr 4d": 0.58, "N 2p": 0.062}}, "structure": {"cell": {"a": 6.465, "b": 11.485, "c": 5.259}, "sites": [["Zr", "8e", 0.25, 0.0726, 0.25], ["Zr", "8f", 0, 0.1668, 0.77], ["N", "4a", 0, 0, 0]], "relaxed_in": "r²SCAN", "starting_structure": "a calculated one from the Alexandria database"}, "ground_state": {"method": "r²SCAN", "program": "our DFT code", "energy_above_hull_meV_per_atom": 0, "magnetic_order": "none"}, "notes_on_the_results": {"notes": ["Within 1.5 eV of the Fermi level the density of states, per eV and atom and averaged over about 0.1 eV, is highest (1.47) at −0.90 eV. It stays above half of that from −1.78 to −0.08 eV. Within 1.5 eV of the Fermi level it is lowest (0.40) at +0.20 eV."]}, "run_times": {"this_property": ["Our DFT code, r²SCAN single point with density of states (10 atoms, 7×7×7 k-mesh, 1,872-point k-mesh for the density of states): 19 s on 16 vCPUs (AMD EPYC)."]}}